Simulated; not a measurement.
{"formula": "NbPd8Al2", "space_group": "C2/m", "property": "relaxed structure and formation energy", "method": {"name": "r²SCAN", "program": "dft", "known_error": "On alloys and other crystals with few anions or none in our tests, it missed measured formation enthalpies by 0.05 eV per atom and volumes by 1.5% on average. Its competing phases and elements may have used any of our builds. Put on one zero, their energies agreed within 0.13 meV per atom in nine of ten, but about one magnetic run in fifty ended in another state."}, "notes": ["A learned potential took the relaxation's first steps, and DFT finished it. No distortion of lower symmetry was looked for, except any that an order of spins or orbitals brings, so the crystal may be unstable against one.", "The hull is built from a list of measured and predicted phases of these elements, in the same method. Most of those were relaxed by a learned potential and then loosely by DFT, which in a few left the potential's cell as it was.", "In our tests the cohesive energies of 22 transition metals missed by 0.4 eV per atom on average, and a compound carries its elements' errors in proportion.", "The states at the Fermi level are averaged over about 0.1 eV.", "A label such as Pd1 counts that element's sites, in the structure's order.", "The formation energy is relative to bcc Nb, fcc Pd (ferromagnetic in r²SCAN, unlike the real metal; the moments lower that metal by about 10 meV per Pd atom) and fcc Al.", "Our list of phases has no other structure of this formula, so none was compared."], "structure": {"cell": {"a": 13.731, "b": 4.035, "c": 6.305, "beta": 110.8}, "sites": [["Nb", "2a", 0, 0, 0], ["Pd", "4i", 0.1099, 0, 0.4612], ["Pd", "4i", 0.1781, 0, 0.9284], ["Pd", "4i", 0.3491, 0, 0.7925], ["Pd", "4i", 0.4615, 0, 0.2689], ["Al", "4i", 0.2857, 0, 0.3445]], "relaxed_in": "r²SCAN", "before_relaxation": {"source": "a calculated one from the Alexandria database", "space_group": "C2/m", "cell": {"a": 13.861, "b": 4.065, "c": 6.384, "beta": 111}, "sites": [["Nb", "2a", 0, 0, 0], ["Pd", "4i", 0.1101, 0, 0.462], ["Pd", "4i", 0.1782, 0, 0.9286], ["Pd", "4i", 0.349, 0, 0.7917], ["Pd", "4i", 0.4616, 0, 0.2687], ["Al", "4i", 0.286, 0, 0.3431]]}}, "values": {"formation_energy_eV_per_atom": -0.583, "energy_above_hull_meV_per_atom": 46, "cohesive_energy_eV_per_atom": 4.8, "band_gap_eV": 0.0, "states_at_fermi_level_per_eV_per_atom": 0.47, "unenhanced_sommerfeld_coefficient_mJ_per_K2_per_mol_of_atoms": 1.1, "density_g_per_cm3": 10.15, "volume_Å3_per_atom": 14.84, "magnetic_order": "none", "dimensions_of_bonding": 3, "is_polar": false, "nearest_neighbours_Å": {"Pd–Al": 2.51, "Nb–Pd": 2.64}, "neighbours": {"Nb": "12 Pd at 2.64 to 2.85 Å [cuboctahedron]", "Pd1": "3 Al (2 at 2.53 and 1 at 2.76 Å), 9 Pd at 2.75 to 3.23 Å and 1 Nb at 2.76 Å", "Pd2": "3 Al (1 at 2.51 and 2 at 2.81 Å), 1 Nb at 2.64 Å and 8 Pd at 2.74 to 2.79 Å [cuboctahedron]", "Pd3": "3 Al (1 at 2.64 and 2 at 2.67 Å), 7 Pd at 2.75 to 2.85 Å and 2 Nb at 2.85 Å", "Pd4": "1 Al at 2.62 Å, 9 Pd at 2.72 to 3.02 Å and 2 Nb at 2.80 Å", "Al": "10 Pd at 2.51 to 2.81 Å"}, "shortest_distances_of_other_pairs_Å": {"Al–Al": 3.2, "Nb–Al": 3.75}, "lowest_mixture_of_other_formulas": [{"formula": "Pd2Al", "space_group": "Pnma", "share_of_atoms": 0.545, "formation_energy_eV_per_atom": -0.828, "structure_is_from": "the Materials Project"}, {"formula": "NbPd5", "space_group": "Cmmm", "share_of_atoms": 0.273, "formation_energy_eV_per_atom": -0.357, "structure_is_from": "Alexandria"}, {"formula": "NbPd3", "space_group": "Pmmn", "share_of_atoms": 0.182, "formation_energy_eV_per_atom": -0.442, "structure_is_from": "the Materials Project"}], "energy_above_that_mixture_meV_per_atom": 46}, "notes_on_the_results": {"notes": ["No lower state came from starting with parallel or opposed spins."]}, "run_times": {"relaxation_and_ground_state": ["The learned potential PET-MAD, first guess at the structure, which DFT may not use (11 atoms): 10 s on 4 vCPUs (AMD EPYC).", "r²SCAN single point, 4 runs (11 atoms): from 12 s (72 k-points, spin-polarised) to 18 s (240 k-points, light settings) on 4 vCPUs (Intel Xeon), summing to 62 s.", "r²SCAN single point, 8 runs: from 9 s (11 atoms, 192 k-points, spin-polarised, light settings) to 38 s (22 atoms, 120 k-points, spin-polarised, light settings) on 16 vCPUs (Intel Xeon), summing to 2.8 min.", "r²SCAN relaxation (11 atoms, 243 k-points, 5 steps): 13 s on 16 vCPUs (Intel Xeon).", "r²SCAN single point with band energies (11 atoms, 300 k-points, bands at 348 k-points): 28 s on 16 vCPUs (Intel Xeon).", "Together these used 61 vCPU-minutes."]}}